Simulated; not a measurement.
{"what": "The passage of one H₂ molecule from the gas through monolayer 1H-MoS₂ with a vacancy of one Mo and all its six S neighbours.", "series": ["Gases through monolayer 1H-MoS₂ with a vacancy of one Mo and all its six S neighbours (the gas changes)", "H₂ through openings in monolayer 1H-MoS₂ (the opening changes)", "H₂ through sheets with a vacancy of one metal and all its six chalcogen neighbours (the sheet changes)"], "method": "Plane-wave PAW DFT in VASP 6.6.1, with Gaussian smearing of 0.01 eV, and a correction of the energy for the cell's dipole. Structures, and every value that names no other method, are from r²SCAN+rVV10 on Γ alone, at its own lattice constant. Structures, paths and vibrations are on quicker settings (450 eV, coarser grids and softer datasets), and the values under energies are single points at 500 eV. At each minimum and top the next lower total moment was tried too. So was the next higher, if the free guest and the empty sheet have that much, if moments were opposed, or if the gap for turning a spin was under 1.2 eV. Where a low-lying state had two or more unpaired electrons on separate atoms, one start with those opposed was tried as well. The values of HSE06+D3(BJ), rev-vdW-DF2, RPBE+D3(0) are single points at those structures, from r²SCAN+rVV10's lowest spin state and any of another total within 0.4 eV, and not their own minima or saddles. D3 is added by the library dftd3, with no three-body term. Each value under energies includes the change that r²SCAN+rVV10 gave on a shifted 2×2 k-mesh. The periodic cell is neutral, with one guest, and the sheet free-standing, with no substrate or field. Spin is collinear, with no spin–orbit coupling. Energies are static, with no zero-point or thermal terms, except where they say so.", "search": "The learned potential PET-MAD-S 1.6 proposed the structures. It relaxed the gas from 36 random places and turns within the sheet, each at a fixed height and within 3.4 Å of the defect's middle, and from ten above it. From 4 of the lowest of those in which the gas and the sheet stayed whole, it pulled the gas out to both sides, which gave 4 whole ways through. r²SCAN+rVV10 followed the lowest from end to end, by our own optimiser: each image was relaxed across the path, with a spring to its proposed place, and the saddles of any highest humps were then converged with no spring. A saddle's order was tested only in the gas's own vibrations. Minima were relaxed in r²SCAN+rVV10 with every atom free and the cell fixed. No way was tried on which the gas comes out in pieces or changes atoms with the sheet, and reactions weren't searched for, so a lower route or minimum may exist.", "lab_check": "This kind missed four of its five marks against measurements, in r²SCAN+rVV10, one of them only for want of two rates. The barriers out of bilayer silica's cage for Ar, Kr and Xe are 1% under, 11% over and 22% over those that we infer from release temperatures on Ru (Zhong et al., Adv. Funct. Mater. 29, 1806583), so their rise from Ar to Xe is 57% too steep. Ten wells on graphene are 19% deeper in all than values scaled from graphite's, and neon's twice as deep. Three wells' heights are within 4%. Of twelve measured limits on rates through perfect sheets, ten are met, and for two we have no rate. We found no measured barrier for a known vacancy, boundary or hole, so those are unchecked.", "known_errors": "The search can miss a lower path or minimum. Eight random cases were searched again, harder and from another seed: seven gave the same within 2 meV, and one a top 16% higher. In cells 1.8 times as large, three cases on graphene and h-BN had tops and wells within 7%. The other functionals are at the main one's lattice constant, so part of their spread is strain. In graphene and h-BN, RPBE gains about 0.8 eV for each Å by which the sheet's bonds lengthen in all, which can be most of a low barrier, and rev-vdW-DF2 a third of that. On the chalcogenides that turns the relaxations' noise into up to 0.01 eV, or all of helium's well. ", "definitions": "Energies count from the free, relaxed gas and the empty sheet, unless they say otherwise. The path runs from above the sheet to below it. A height is that of the gas's centre of mass over the sheet's middle plane, as that lies about the opening. A well is a minimum in which the gas is whole, and none of its atoms lies within 1.2 times their covalent radii's sum of one of the sheet's. A minimum that fails that test counts as bonded, but for a noble gas's. The energy that is simply called the well's is that of the lowest before the path's first hump, or where the faces are alike, of any deeper one after its last, whose mirror image would come first. One within the opening is any between the first and last humps, and can lie outside the sheet. The contacts are the shortest, and the tightest for the atoms' covalent radii, and needn't be whole shells. An element's widening is the mean move, away from the gas and within the sheet's plane, of its atom that is nearest to the gas and any up to 0.3 Å further. A tilt is the angle of the molecule's axis from the upward normal.", "empty_sheet": {"cell": "Mo26S48", "lattice_constant_A": 3.176, "faces_are_alike": true, "widest_straight_channel_radius_to_the_nuclei_A": 3.09, "cell_moment_muB": {"r²SCAN+rVV10": 6.0, "HSE06+D3(BJ)": 6.0, "rev-vdW-DF2": 6.0, "RPBE+D3(0)": 6.0}, "largest_opposed_moments_in_the_atoms'_spheres_muB": {"HSE06+D3(BJ)": [1.12, -0.21]}, "gap_between_the_cells_levels_at_Γ_eV": {"r²SCAN+rVV10": 0.27, "HSE06+D3(BJ)": 0.69}, "about": "It was relaxed from the lowest form that an earlier search, in our DFT code, had found from starts near the plain cut. One whose atoms have hopped to other sites could be lower.", "largest_move_as_the_opening_relaxed_A": 0.31}, "free_gas": {"bonds_A": ["H–H 0.742"], "moment_muB": 0}, "outcome": "The gas bonds to the opening on its way, so it may stay there, and block it or react further, instead of passing. On the way one of the gas's own bonds stretches to 2.1 Å, and then forms again. The search met a minimum in which the gas has broken, 2.29 eV under the free gas in r²SCAN+rVV10, which includes any change in the sheet's own form.", "energies": {"top_over_the_free_gas_eV": {"r²SCAN+rVV10": 0.155, "HSE06+D3(BJ)": 0.026, "rev-vdW-DF2": 0.148, "RPBE+D3(0)": 0.197}, "well_over_the_free_gas_eV": {"r²SCAN+rVV10": -0.055, "HSE06+D3(BJ)": -0.091, "rev-vdW-DF2": -0.06, "RPBE+D3(0)": -0.075}, "bonded_minimum_over_the_free_gas_eV": {"r²SCAN+rVV10": -2.29, "HSE06+D3(BJ)": -2.5, "rev-vdW-DF2": -2.27, "RPBE+D3(0)": -2.15}, "top_over_the_well_eV": {"r²SCAN+rVV10": 0.209, "HSE06+D3(BJ)": 0.116, "rev-vdW-DF2": 0.208, "RPBE+D3(0)": 0.272}}, "agreement": {"top_over_the_free_gas": "The 4 functionals span 0.17 eV (110% of r²SCAN+rVV10's value), and agree on the sign.", "well_over_the_free_gas": "The 4 functionals span 0.036 eV (65% of r²SCAN+rVV10's value), and agree on the sign."}, "the_gas's_vibrations_per_cm": {"about": "Harmonic, with the sheet held still, and negative where imaginary. Those under about 100 are within the noise.", "free": [4417], "at_the_top": [87, 211, 437, 500, 4105], "along_the_path": -359}, "what_zero_point_energy_would_add_to_the_top_eV": 0.057, "well_before_the_top": {"height_A": 3.59, "from_the_axis_A": 1.67, "tilt_degrees": 81, "own_bonds_A": ["H–H 0.744"], "closest_contacts_A": ["H to S 3.26", "H to S 3.34", "H to Mo 3.85", "H to Mo 3.95", "H to Mo 4.11"], "bader_charge_e": -0.01, "largest_move_of_a_sheet_atom_A": 0.0, "cell_moment_muB": {"r²SCAN+rVV10": 6.0, "HSE06+D3(BJ)": 6.0, "rev-vdW-DF2": 6.0, "RPBE+D3(0)": 6.0}, "largest_opposed_moments_in_the_atoms'_spheres_muB": {"HSE06+D3(BJ)": [1.12, -0.2]}, "gap_between_the_cells_levels_at_Γ_eV": {"r²SCAN+rVV10": 0.27, "HSE06+D3(BJ)": 0.69}}, "bonded_minimum": {"height_A": 0.01, "from_the_axis_A": 2.14, "tilt_degrees": 0, "own_bonds_A": ["H–H 2.097"], "closest_contacts_A": ["H to Mo 1.87", "H to Mo 1.87", "H to Mo 1.87", "H to Mo 1.87"], "bader_charge_e": -0.73, "largest_move_of_a_sheet_atom_A": 0.05, "cell_moment_muB": {"r²SCAN+rVV10": 4.0, "HSE06+D3(BJ)": 4.0, "rev-vdW-DF2": 4.0, "RPBE+D3(0)": 4.0}, "gap_between_the_cells_levels_at_Γ_eV": {"r²SCAN+rVV10": 0.34, "HSE06+D3(BJ)": 0.58}}, "top_of_the_path": {"height_A": -1.96, "from_the_axis_A": 1.49, "tilt_degrees": 49, "own_bonds_A": ["H–H 0.759"], "closest_contacts_A": ["H to Mo 2.52", "H to Mo 2.54"], "bader_charge_e": -0.02, "widening_A": {"Mo": -0.04}, "largest_move_of_a_sheet_atom_A": 0.13, "cell_moment_muB": {"r²SCAN+rVV10": 6.0, "HSE06+D3(BJ)": 6.0, "rev-vdW-DF2": 4.0, "RPBE+D3(0)": 4.0}, "gap_between_the_cells_levels_at_Γ_eV": {"r²SCAN+rVV10": 0.26, "HSE06+D3(BJ)": 0.71}, "energy_of_deforming_the_sheet_alone_eV": 0.09}, "path": {"about": "In r²SCAN+rVV10 on the quicker settings and the coarser mesh, with the smearing's entropy. Here energies count from the first image, in which the gas is already near the sheet, at about -0.03 eV from the free gas. The images include the saddles that were climbed. The others are only roughly relaxed, on springs, and can lie a few per cent over those. Of two humps that mirror each other only one was climbed. ", "images_height_A": [4.79, 4.25, 3.72, 3.18, 2.65, 2.16, 1.77, 1.33, 1.0, 0.61, 0.2, -0.18, -0.6, -0.99, -1.3, -1.76, -1.96, -2.66, -3.19, -3.72, -4.25, -4.79], "images_eV": [0.0, -0.01, -0.03, -0.02, 0.04, 0.19, -0.13, -0.42, -0.83, -1.64, -2.18, -2.19, -1.72, -0.89, -0.45, -0.22, 0.19, 0.04, -0.02, -0.02, -0.01, 0.0], "images_tilt_degrees": [68, 69, 69, 70, 74, 68, 68, 46, 33, 23, 10, 10, 25, 34, 44, 58, 49, 56, 56, 53, 51, 51], "images_cell_moment_muB": [6.0, 6.0, 6.0, 6.0, 6.0, 6.0, 4.0, 4.0, 4.0, 4.0, 4.0, 4.0, 4.0, 4.0, 4.0, 4.0, 6.0, 6.0, 6.0, 6.0, 6.0, 6.0], "saddles": [{"height_A": -1.96, "eV": 0.19}]}, "structures": {"about": "Cartesian positions in Å, from r²SCAN+rVV10, of the guest and then of 24 of the sheet's atoms about its way.", "cell": [[14.29, 8.25, 0.0], [-14.29, 8.25, 0.0], [0.0, 0.0, 17.0]], "empty": ["Mo 3.09 -0.19 0.00", "S 4.69 -0.92 1.57", "S 4.69 -0.92 -1.57", "Mo -4.65 2.69 0.00", "S -2.93 1.67 1.52", "S -2.93 1.67 -1.52", "Mo -1.40 2.75 0.00", "S -1.55 4.52 1.56", "S -1.55 4.52 -1.56", "Mo 1.40 2.75 0.00", "S 2.93 1.67 1.52", "S 2.93 1.67 -1.52", "Mo 0.00 5.49 0.00", "S 1.55 4.52 1.56", "S 1.55 4.52 -1.56", "Mo 4.65 2.69 0.00", "Mo -1.74 -2.59 0.00", "S 0.00 -3.36 1.51", "S 0.00 -3.36 -1.51", "Mo 1.74 -2.59 0.00", "S 3.16 -3.60 -1.58", "S -4.69 -0.92 1.57", "S -4.69 -0.92 -1.57", "Mo -3.09 -0.19 0.00"], "well_before_the_top": ["H -0.37 1.65 3.53", "H 0.36 1.69 3.65", "Mo 3.09 -0.19 0.00", "S 4.69 -0.92 1.57", "S 4.69 -0.92 -1.57", "Mo -4.65 2.69 0.00", "S -2.93 1.67 1.52", "S -2.93 1.67 -1.52", "Mo -1.40 2.75 0.00", "S -1.55 4.52 1.56", "S -1.55 4.52 -1.57", "Mo 1.40 2.75 0.00", "S 2.93 1.67 1.52", "S 2.93 1.67 -1.52", "Mo 0.00 5.49 0.00", "S 1.55 4.52 1.56", "S 1.55 4.52 -1.56", "Mo 4.65 2.69 0.00", "Mo -1.74 -2.59 0.00", "S 0.00 -3.36 1.51", "S 0.00 -3.36 -1.51", "Mo 1.73 -2.59 0.00", "S 3.16 -3.60 -1.57", "S -4.69 -0.92 1.57", "S -4.69 -0.92 -1.57", "Mo -3.09 -0.20 0.00"], "bonded_minimum": ["H 0.00 2.13 -1.04", "H 0.00 2.14 1.06", "Mo 3.10 -0.17 0.00", "S 4.70 -0.92 1.57", "S 4.69 -0.92 -1.57", "Mo -4.66 2.69 0.00", "S -2.98 1.68 1.53", "S -2.97 1.68 -1.52", "Mo -1.43 2.72 0.01", "S -1.55 4.52 1.56", "S -1.55 4.52 -1.55", "Mo 1.43 2.72 0.01", "S 2.98 1.68 1.53", "S 2.97 1.68 -1.53", "Mo 0.00 5.48 0.00", "S 1.55 4.52 1.56", "S 1.55 4.52 -1.55", "Mo 4.66 2.69 0.00", "Mo -1.73 -2.59 0.00", "S 0.00 -3.35 1.52", "S 0.00 -3.35 -1.52", "Mo 1.73 -2.59 0.00", "S 3.16 -3.60 -1.57", "S -4.70 -0.92 1.57", "S -4.69 -0.92 -1.57", "Mo -3.10 -0.17 0.00"], "top_of_the_path": ["H 0.38 1.74 -2.22", "H 0.21 1.19 -1.72", "Mo 3.09 -0.17 -0.04", "S 4.68 -0.91 1.55", "S 4.71 -0.93 -1.58", "Mo -4.66 2.69 0.03", "S -2.96 1.67 1.56", "S -2.95 1.67 -1.50", "Mo -1.46 2.80 0.05", "S -1.54 4.57 1.60", "S -1.57 4.53 -1.56", "Mo 1.40 2.70 -0.10", "S 2.91 1.68 1.47", "S 3.05 1.69 -1.56", "Mo 0.00 5.48 -0.02", "S 1.55 4.45 1.50", "S 1.55 4.53 -1.60", "Mo 4.68 2.70 -0.02", "Mo -1.74 -2.58 0.01", "S 0.00 -3.35 1.51", "S -0.01 -3.35 -1.51", "Mo 1.73 -2.58 -0.01", "S 3.16 -3.60 -1.58", "S -4.71 -0.93 1.59", "S -4.70 -0.93 -1.56", "Mo -3.12 -0.21 0.02"]}, "run_times": ["r²SCAN+rVV10 relaxations of the perfect sheet's unit in VASP, at eight lattice constants (3 atoms): 1,317 s on 8 vCPUs (AMD EPYC).", "r²SCAN+rVV10 relaxation in VASP, with any trials of other spin states, 6 runs (74 to 76 atoms): 4,005 to 10,966 s each on 32 vCPUs (AMD EPYC).", "r²SCAN+rVV10 relaxation in VASP, with any trials of other spin states (2 atoms): 126 s on 8 vCPUs (AMD EPYC).", "a search for resting places and paths, by the learned potential PET-MAD-S 1.6 (76 atoms): 957 s on 8 vCPUs (Intel Xeon).", "r²SCAN+rVV10 relaxation of one image across its path, in VASP, 22 runs (76 atoms): 1,157 to 4,799 s each on 16 vCPUs (AMD EPYC, Intel Xeon).", "r²SCAN+rVV10 search for a saddle in VASP, with the guest's vibrations and any trials of other spin states there (76 atoms): 11,006 s on 32 vCPUs (AMD EPYC).", "single points in VASP, with any trials of other spin states, by r²SCAN+rVV10, rev-vdW-DF2, RPBE+D3(0), 4 runs (74 to 76 atoms): 16,997 to 39,385 s each on 16 vCPUs (AMD EPYC, Intel Xeon).", "single points in VASP, with any trials of other spin states, by r²SCAN+rVV10, HSE06+D3(BJ), 4 runs (74 to 76 atoms): 28,168 to 37,858 s each on 32 vCPUs (AMD EPYC).", "single points in VASP, with any trials of other spin states, by r²SCAN+rVV10 (74 atoms): 10,618 s on 16 vCPUs (Intel Xeon).", "the guest's vibrations by finite differences, in r²SCAN+rVV10, in VASP (2 atoms): 444 s on 8 vCPUs (Intel Xeon).", "single points in VASP, with any trials of other spin states, by r²SCAN+rVV10, rev-vdW-DF2, RPBE+D3(0) (2 atoms): 222 s on 8 vCPUs (AMD EPYC).", "single points in VASP, with any trials of other spin states, by r²SCAN+rVV10, HSE06+D3(BJ) (2 atoms): 171 s on 8 vCPUs (AMD EPYC).", "single points in VASP, with any trials of other spin states, by r²SCAN+rVV10 (2 atoms): 59 s on 8 vCPUs (Intel Xeon)."]}